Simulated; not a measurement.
{"formula": "Pd16S7", "space_group": "I-43m", "property": "dilute substitutional solute", "of": {"solute": "Zr", "on_the_site_of": "Pd"}, "method": {"name": "r²SCAN supercell, relaxed in a fixed cell and corrected for its strain", "program": "dft", "known_error": "In pure non-magnetic metals, plain r²SCAN missed 22 measured heats of solution by 0.13 eV on average and up to 0.5, 32 changes of volume by 0.6 Å³ and up to 3.8, with transition metals' the worst, and 18 bindings with a vacancy by 0.07 eV and up to 0.2, and all three heats at saturation were 0.3 to 0.7 eV too high; no compound was checked."}, "notes": ["One atom of Zr took the place of one of Pd in a supercell of 92 atoms that repeats every 12.7 Å, and the atoms were relaxed in the fixed cell. Each of two unlike sites was calculated.", "An element's sites are numbered in the order in which the structure lists them."], "structure": {"cell": {"a": 8.986}, "sites": [["Pd", "8c", 0.1159, 0.1159, 0.1159], ["Pd", "24g", 0.1692, 0.1692, 0.4175], ["S", "6b", 0, 0.5, 0.5], ["S", "8c", 0.3438, 0.3438, 0.3438]], "relaxed_in": "r²SCAN", "starting_structure": "a measured one from the Crystallography Open Database"}, "values": {"replaces": "Pd", "site": ["Pd", "8c", 0.1159, 0.1159, 0.1159], "heat_of_solution_from_its_element_eV": -3.46, "chemical_potential_of_the_replaced_atom_for_that_heat_from_its_element_eV": -0.08, "heat_of_solution_at_saturation_eV": 0.14, "change_of_volume_Å3_per_solute_atom": 7.3}, "ground_state": {"method": "r²SCAN", "program": "dft", "energy_above_hull_meV_per_atom": 0, "magnetic_order": "none"}, "notes_on_the_results": {"notes": ["Its heat of solution on Pd1 is −3.46 eV, counted from ω-Zr (space group P6/mmm, lower in r²SCAN than its usual form), so dissolving it gives off heat. That is for the growth of the host that favours the solute most, with a chemical potential, counted from the element at 0 K, of −0.08 eV for Pd, in equilibrium with solid PdS from the Materials Project. The heat would be −2.62 eV on Pd2. At saturation the heat on Pd1 is 0.14 eV, with chemical potentials, counted from the elements at 0 K, of −3.59 eV for Zr and −0.06 eV for Pd, in equilibrium with solid Pd₃S from the Materials Project and solid ZrS₂ from the Materials Project. The higher the heat at saturation, the less dissolves there. The other elements' sites weren't calculated, and may be cheaper.", "With the Zr on Pd1, relaxing moves the nearest atoms: 3 S by 0.07 Å outwards; 6 Pd by 0.01 Å inwards on average. The Zr ends 0.08 Å off the site, and as nearest neighbours has 3 S at 2.53 Å and 6 Pd at 2.83 to 2.89 Å. By the cell's stress and the host's bulk modulus, each atom of Zr would swell the crystal by 7.3 Å³, or 47% of a mean atom's volume. For the fixed cell's strain, 0.01 eV has been taken off its energy there. The Zr has next to no moment.", "On Pd2 the Zr would change the volume by +7.4 Å³, and has 2 S at 2.49 Å and 5 Pd at 2.73 to 2.84 Å.", "No site between the atoms was calculated. Each cell was relaxed again after the Zr had been pushed 0.3 Å off its place, so that no symmetry could hold it. That gained no more than 0.02 eV. A lower form may still have been missed. Zero-point motion and the entropy of vibrations are left out."]}, "run_times": {"this_property": ["Choice of a supercell: 2 s on 16 vCPUs (Intel Xeon).", "r²SCAN single point (23 atoms, 500 k-points): 47 s on 4 vCPUs (AMD EPYC 9R45).", "r²SCAN single point, 6 runs: from 19 s (23 atoms, 500 k-points) to 6.4 min (92 atoms, 5×5×5 k-mesh) on 16 vCPUs (AMD EPYC), summing to 14 min.", "r²SCAN relaxation in a fixed cell, 6 runs (92 atoms, 16 k-points): from 68 s (5 steps) to 3.4 min (6 steps) on 16 vCPUs (AMD EPYC), summing to 12 min.", "Together these used 6.8 vCPU-hours.", "Its runs, timed or not, include those on the perfect crystal, but not any shared ones behind its elements' energies and its competing phases."]}}